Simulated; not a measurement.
{"formula": "Dy5Ru19P12", "space_group": "P-62m", "property": "Bader charges", "method": {"name": "r²SCAN, with Bader's analysis of the density", "program": "our DFT code", "known_error": "In our tests on ten compounds of lanthanides with 4f in the core, our DFT code's charge on the lanthanide was 0.03 to 0.08 e higher than VASP's, and no other element's differed by more."}, "notes": ["Sites are numbered by element in the order of the structure's list, and are given only where an element's atoms differ by 0.05 e or more.", "A Bader charge is not an oxidation state: in a salt it's usually smaller, and in an alloy it also counts how the atoms share the space.", "Our own script averages the atoms' charges, and gives any maximum of the density on a bond between two like atoms of a non-metal or metalloid to those atoms.", "Electrons between the atoms, as in an electride, count as an atom's unless the density has a maximum there.", "The remaining notes are on the crystal's structure and ground state.", "Dy is calculated as trivalent, with its 4f electrons held in the core, so their moment and levels are left out. Its PAW file is pslibrary's, regenerated with an added f projector that was set by agreement with VASP."], "values": {"mean_charges_e": {"Dy": 1.67, "Ru": -0.18, "P": -0.41}, "charges_of_unlike_sites_e": {"Ru1": -0.85, "Ru2": 0.11, "Ru3": -0.19, "Ru4": -0.22, "Ru5": -0.17, "P1": -0.4, "P2": -0.53, "P3": -0.36}, "mean_basin_volumes_Å3": {"Dy": 14.9, "Ru": 15.4, "P": 13.6}}, "structure": {"cell": {"a": 12.437, "c": 3.96}, "sites": [["Dy", "2c", "1/3", "2/3", 0], ["Dy", "3g", 0.1837, 0, 0.5], ["Ru", "1a", 0, 0, 0], ["Ru", "3f", 0.5548, 0, 0], ["Ru", "3g", 0.7172, 0, 0.5], ["Ru", "6j", 0.1851, 0.8078, 0], ["Ru", "6k", 0.1257, 0.4923, 0.5], ["P", "3f", 0.3731, 0, 0], ["P", "3f", 0.8151, 0, 0], ["P", "6k", 0.1716, 0.6944, 0.5]], "relaxed_in": "r²SCAN", "starting_structure": "a calculated one from the Materials Project"}, "ground_state": {"method": "r²SCAN", "program": "our DFT code", "energy_above_hull_meV_per_atom": 0, "magnetic_order_without_4f_moments": "none"}, "run_times": {"this_property": ["Our DFT code, r²SCAN single point with Bader charges (36 atoms, 208 k-points): 1.9 min on 16 vCPUs (AMD EPYC)."]}}